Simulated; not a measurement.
{"material": "amorphous Al₄₁B₃₇Mg₂₂ oxide", "family": "silicate glasses and oxynitrides", "design": {"base": "Al", "second": "Mg", "second_percent": 22, "third": "B", "third_percent": 37, "fourth": null, "fourth_percent": 0, "nitrogen": 0}, "nominal_atomic_percent": {"Al": 17.15, "B": 15.48, "Mg": 9.21, "O": 58.16}, "method": "One cell of this glass, which learned potentials quenched from the melt and DFT then relaxed. One cell's values scatter about the glass's. Springs kept the hot anions from pairing. So fast a quench leaves more disorder than a real glass has, and the composition may really crystallise or unmix. VASP then calculated the cells in r²SCAN+rVV10 at one k-point, without spin. A learned potential proposes how the ions follow a strain or a field, and directions in which it slides are pinned. That can leave one cell's modulus a fifth too high. The moduli are Voigt's averages, an upper bound. Neighbours are counted within 1.32 times the cation's usual distance to its three nearest anions, and their means are over the cations. The mean bond length averages each kind of bond's median. The formation energy is from the elements' crystals and molecules, with no correction. The electrons' responses are plain r²SCAN's. The spectrum is of independent electrons on a finer mesh, with the empty bands raised by HSE06's shift. Tauc's line is fitted where α is 30,000 to 200,000 per cm, and no gap is given where it ends well below the cells' lowest transitions. The index is at 633 nm, from ε∞ in a finite field, with that spectrum's dispersion.", "check_against_measurements": {"summary": "Against measurements on dense films and bulk glasses of oxides and oxynitrides, this method's mean error, and its root-mean-square error in a change, were: density 1% low and 5% (45 cases); Young's modulus 18% low and 21% (29 cases); index 1% high and 3% (34 cases); dielectric constant κ 3% low and 37% (76 cases); Tauc gap 13% low and 23% (31 cases, and 1 with no value). Over amorphous materials of all sorts, they were 1% high and 2% for 50 bond lengths, and 1% high and 13% for 53 coordination numbers. No formation energy or thermal conductivity was compared.", "properties": {"density": {"bar": "met", "least_change_taken_as_resolved": "12%"}, "Young's modulus": {"bar": "missed, with an error in a change of 21% (23% among films), against a bar of 11% and 64% for predicting no change", "least_change_taken_as_resolved": "26%"}, "refractive index": {"bar": "missed, with an error in a change of 4.1% among films, against a bar of 3.5% and 19% for predicting no change", "least_change_taken_as_resolved": "7%"}, "dielectric constant κ": {"bar": "missed, with an error in a change of 37% (45% among films), against a bar of 15% and 90% for predicting no change", "least_change_taken_as_resolved": "57%"}, "Tauc gap": {"bar": "missed, with an error in a change of 23%, against a bar of 9% and 39% for predicting no change", "least_change_taken_as_resolved": "26%"}, "mean bond length": {"bar": "missed, with an error in a change of 2.7% among films, against a bar of 2% and 22% for predicting no change", "least_change_taken_as_resolved": "4%"}, "mean coordination number": {"bar": "missed, with an error in a change of 13% (15% among films), against a bar of 10% and 69% for predicting no change", "least_change_taken_as_resolved": "17%"}}}, "atoms_in_the_cell": {"Al": 17, "B": 15, "Mg": 9, "O": 57}, "density_g_per_cm3": 2.741, "youngs_modulus_gpa": 105.892, "mean_coordination": 4.146, "mean_bond_length_angstrom": 1.753, "formation_energy_ev_per_atom": -2.922, "bulk_modulus_gpa": 85.64, "shear_modulus_gpa": 40.919, "failures": [], "structure_from_the_learned_potential": {"cubic_cell_side_angstrom": 10.206, "positions_angstrom": {"Al": [[9.445, 4.864, 4.001], [3.803, 5.952, 9.979], [6.092, 3.106, 2.748], [1.474, 0.98, 1.695], [5.248, 4.413, 7.792], [7.123, 0.196, 9.747], [1.622, 3.788, 4.018], [4.428, 2.84, 5.273], [1.623, 2.667, 6.621], [5.861, 8.263, 3.254], [5.624, 8.382, 0.751], [3.017, 3.303, 9.621], [1.534, 6.907, 4.568], [6.769, 1.996, 7.655], [1.242, 6.326, 9.742], [9.039, 9.422, 2.114], [7.605, 5.938, 1.68]], "B": [[2.234, 8.893, 10.096], [5.43, 9.711, 7.539], [10.159, 6.946, 1.995], [0.192, 2.388, 9.94], [3.206, 5.477, 2.54], [8.892, 3.233, 6.024], [3.039, 0.776, 3.872], [3.267, 6.32, 7.078], [6.927, 0.552, 2.864], [9.729, 0.361, 8.618], [6.117, 7.706, 8.746], [4.82, 1.285, 0.576], [9.82, 9.093, 4.733], [0.421, 0.36, 6.336], [7.324, 5.712, 8.875]], "Mg": [[4.516, 9.53, 5.121], [4.753, 5.911, 4.771], [0.815, 4.138, 1.339], [1.217, 8.101, 7.375], [7.639, 3.602, 0.015], [8.829, 7.819, 9.559], [3.009, 0.762, 8.21], [9.334, 1.723, 3.645], [2.701, 8.295, 2.35]], "O": [[8.977, 6.057, 2.814], [3.838, 1.726, 9.932], [2.868, 9.637, 3.928], [7.048, 6.797, 8.111], [2.519, 7.016, 6.155], [8.167, 2.363, 6.742], [8.357, 4.146, 5.153], [4.135, 1.283, 4.556], [1.644, 0.887, 6.493], [0.943, 7.445, 2.906], [8.925, 9.962, 9.505], [5.344, 8.398, 7.806], [7.942, 5.835, 10.099], [9.983, 0.281, 5.107], [2.5, 2.763, 8.058], [2.147, 9.303, 8.817], [4.565, 8.555, 2.096], [0.359, 5.981, 1.054], [8.913, 8.899, 3.783], [5.363, 7.714, 4.779], [0.097, 1.579, 8.83], [9.559, 3.325, 0.131], [2.109, 4.776, 10.046], [7.328, 1.834, 3.266], [0.035, 3.422, 3.194], [4.376, 0.102, 6.937], [6.995, 4.285, 1.811], [5.226, 3.907, 4.112], [2.402, 7.561, 0.293], [9.441, 7.984, 1.256], [0.069, 3.047, 5.989], [9.982, 9.943, 7.399], [4.461, 4.362, 9.331], [5.197, 7.083, 9.762], [6.734, 7.413, 1.98], [6.936, 4.481, 8.429], [5.38, 0.048, 0.204], [7.069, 1.966, 9.414], [1.401, 2.302, 0.481], [4.376, 5.52, 6.694], [4.026, 5.755, 1.53], [10.057, 0.63, 2.174], [0.423, 8.2, 5.394], [6.577, 0.225, 7.816], [2.216, 1.638, 3.163], [0.802, 5.306, 4.683], [2.907, 6.404, 8.372], [0.161, 7.094, 8.637], [5.357, 2.892, 6.862], [3.137, 6.331, 3.659], [6.937, 8.557, 9.694], [6.244, 9.946, 3.69], [5.219, 2.012, 1.656], [7.49, 0.015, 1.673], [2.434, 4.337, 2.571], [2.153, 9.75, 0.985], [2.695, 3.369, 5.381]]}}, "structure_relaxed_by_dft": {"cubic_cell_side_angstrom": 10.199, "positions_angstrom": {"Al": [[9.442, 4.865, 4.001], [3.803, 5.941, 9.973], [6.089, 3.109, 2.748], [1.47, 0.985, 1.702], [5.25, 4.404, 7.784], [7.122, 0.19, 9.763], [1.621, 3.761, 4.014], [4.43, 2.841, 5.277], [1.626, 2.675, 6.615], [5.861, 8.263, 3.249], [5.612, 8.368, 0.743], [3.02, 3.298, 9.618], [1.534, 6.901, 4.567], [6.772, 1.984, 7.657], [1.245, 6.32, 9.741], [9.027, 9.419, 2.104], [7.61, 5.938, 1.676]], "B": [[2.23, 8.895, 10.094], [5.425, 9.698, 7.534], [10.151, 6.942, 2.001], [0.188, 2.392, 9.928], [3.208, 5.471, 2.543], [8.884, 3.231, 6.018], [3.025, 0.781, 3.886], [3.266, 6.324, 7.08], [6.907, 0.566, 2.843], [9.727, 0.354, 8.609], [6.118, 7.691, 8.734], [4.817, 1.273, 0.585], [9.805, 9.086, 4.722], [0.421, 0.363, 6.321], [7.34, 5.704, 8.862]], "Mg": [[4.512, 9.527, 5.113], [4.76, 5.909, 4.771], [0.816, 4.133, 1.339], [1.193, 8.096, 7.366], [7.634, 3.6, 0.017], [8.825, 7.817, 9.546], [2.995, 0.768, 8.203], [9.332, 1.724, 3.646], [2.698, 8.292, 2.351]], "O": [[8.976, 6.063, 2.813], [3.834, 1.727, 9.937], [2.853, 9.631, 3.931], [7.064, 6.791, 8.098], [2.514, 7.021, 6.159], [8.163, 2.357, 6.739], [8.347, 4.157, 5.155], [4.129, 1.284, 4.563], [1.645, 0.895, 6.483], [0.945, 7.452, 2.912], [8.923, 9.947, 9.498], [5.341, 8.38, 7.794], [7.947, 5.828, 10.095], [9.973, 0.284, 5.094], [2.492, 2.765, 8.059], [2.13, 9.303, 8.811], [4.562, 8.554, 2.095], [0.374, 5.977, 1.065], [8.892, 8.898, 3.772], [5.36, 7.715, 4.775], [0.098, 1.573, 8.825], [9.552, 3.344, 0.11], [2.119, 4.774, 10.047], [7.331, 1.844, 3.255], [0.024, 3.428, 3.179], [4.362, 0.098, 6.94], [6.991, 4.289, 1.811], [5.224, 3.91, 4.113], [2.401, 7.559, 0.301], [9.438, 7.984, 1.246], [0.074, 3.041, 5.974], [9.984, 9.926, 7.388], [4.464, 4.356, 9.322], [5.196, 7.066, 9.748], [6.727, 7.405, 1.977], [6.939, 4.472, 8.418], [5.365, 0.032, 0.197], [7.066, 1.958, 9.418], [1.397, 2.305, 0.49], [4.381, 5.524, 6.696], [4.026, 5.755, 1.529], [10.043, 0.632, 2.166], [0.42, 8.196, 5.39], [6.574, 0.217, 7.812], [2.19, 1.649, 3.184], [0.81, 5.298, 4.668], [2.9, 6.399, 8.376], [0.159, 7.079, 8.634], [5.357, 2.881, 6.862], [3.137, 6.333, 3.664], [6.936, 8.542, 9.688], [6.232, 9.952, 3.676], [5.231, 1.985, 1.673], [7.478, 0.017, 1.649], [2.44, 4.327, 2.575], [2.158, 9.755, 0.99], [2.702, 3.373, 5.381]]}}, "run_times": ["melt and quench on the learned potential PET-MAD-S 1.6 (with VASP's single points, to correct its pressure), 6 runs (98 atoms): 2,607 to 5,682 s each on 4 vCPUs (AMD EPYC, Intel Xeon).", "r²SCAN+rVV10 relaxation in VASP, 6 runs (98 atoms): 142 to 637 s each on 16 vCPUs (AMD EPYC, Intel Xeon).", "r²SCAN response to a field in VASP, 4 runs (98 atoms): 345 to 731 s each on 16 vCPUs (AMD EPYC, Intel Xeon).", "r²SCAN+rVV10 force constants in VASP, 4 runs (98 atoms): 357 to 409 s each on 16 vCPUs (AMD EPYC, Intel Xeon).", "r²SCAN+rVV10 elastic constants in VASP, 5 runs (98 atoms): 498 to 904 s each on 16 vCPUs (AMD EPYC, Intel Xeon).", "HSE06 levels in VASP, 4 runs (98 atoms): 83 to 136 s each on 16 vCPUs (AMD EPYC, Intel Xeon).", "r²SCAN optical spectrum in VASP, 4 runs (98 atoms): 215 to 431 s each on 16 vCPUs (AMD EPYC).", "r²SCAN+rVV10 elastic constants in VASP, with no result: 383 s on 16 vCPUs (AMD EPYC)."]}